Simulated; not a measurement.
{"formula": "CuHg2AlSe4", "space_group": "I-4", "property": "point defect", "of": {"defect": "N on Se's site"}, "method": {"name": "DD-RSH-CAM supercell at one k-point, with the atoms held where r²SCAN+rVV10 left them after a search in PBEsol, and corrected for its size", "program": "VASP 6.6.1, with our DFT code for the band gap and the permittivities, our DFT code for the step to the valence-band top, and pydefect 0.10.1 for the correction", "known_error": "Four deep acceptors' levels were 0.4 to 1.2 eV deeper than measured. Any check of this hybrid's levels against measurement, here or in the notes, used r²SCAN's step from the supercell's highest filled level to the valence-band top. None was repeated with the hybrid's own step, which is used here. That step is calculated in our DFT code, and is taken to be the same in VASP."}, "notes": ["Those differ slightly, which adds to the error of any difference between the runs, and can by itself fail a check.", "Only the nearest neighbours are listed, so longer bonds may be left out.", "The remaining notes are on the crystal's structure and ground state.", "r²SCAN+rVV10 puts Cu's and Ag's filled d levels too high, so such a compound's gap is typically 0.6 to 1.1 eV too narrow, and can close."], "caution": "Some of these results are doubtful; see the notes after them.", "structure": {"cell": {"a": 5.887, "c": 11.466}, "sites": [["Cu", "2a", 0, 0, 0], ["Hg", "2b", 0, 0, 0.5], ["Hg", "2c", 0, 0.5, 0.25], ["Al", "2d", 0, 0.5, 0.75], ["Se", "8g", 0.21, 0.2506, 0.8758]], "relaxed_in": "r²SCAN+rVV10", "starting_structure": "a calculated one from the Alexandria database"}, "values": {"host_band_gap_eV": 1.22, "stable_charges": [0, -1], "transition_levels": [{"charges": "0/-1", "above_valence_band_eV": null, "below_conduction_band_eV": null}]}, "ground_state": {"method": "r²SCAN+rVV10", "program": "our DFT code", "energy_above_hull_meV_per_atom": 7, "magnetic_order": "none"}, "notes_on_the_results": {"notes": ["Charges from +1 to −1 were calculated, in a supercell of 48 atoms whose images lie 10.9 Å apart. There, at one mean-value k-point, away from Γ, VASP relaxed ten defect structures with PBEsol, and then, with r²SCAN+rVV10, the best at each charge that the defect held. A relaxation stops, often at its first step in the second functional, once it is predicted to gain under 4 meV more in the first or 8 meV in the second, and that gain is counted. One that runs out of steps may have up to 50 meV left. The size correction (after Kumagai and Oba) uses a static permittivity of 16.1 to 18.8 by axis, from our DFT code's perturbation theory with r²SCAN. That functional gives this crystal a direct gap of only 0.18 eV, so the permittivity is a rough one, from a coarse k-mesh that avoids the points of high symmetry.", "VASP then ran DD-RSH-CAM on three of the defect's structures and on the perfect cell, with the atoms held. Those are the states that were stable in r²SCAN or might become so, and the hybrid hasn't tested any other charge. The valence-band top is the perfect cell's highest level, moved by DD-RSH-CAM's own step from its k-point to the true top, and the gap of 1.2 eV is DD-RSH-CAM's by our DFT code. These values leave out spin–orbit coupling, which narrows the ground state's gap by 0.05 eV. The step from the perfect cell's highest filled level to the valence-band top is 0.14 eV, by two DD-RSH-CAM runs in our DFT code on r²SCAN+rVV10's structures: the perfect supercell at its one k-point, and the crystal's own cell on a k-mesh. Having only one k-point shifts that level, usually downwards through the exact exchange, and counting the step from it cancels that error. DD-RSH-CAM's share of exact exchange falls from 100% at short range to 9% at long range, which is the inverse of the crystal's electronic permittivity, and is half way between at 0.4 Å. In our tests DD-RSH-CAM gives Cu₂O its measured gap, but makes those of CuCl, CuBr and CuI 0.5 to 0.8 eV too wide.", "A carrier is widely spread in the hybrid. In so small a cell its exchange with itself and the size correction then make its level too deep, so that isn't settled. In our tests such acceptors came out 0.15 to 0.35 eV deeper than measured.", "As the Fermi level rises through the gap, the defect's charge goes from 0 to −1. (0/−1) isn't settled, and came out 0.12 eV above the valence-band top and 1.11 eV below the conduction-band bottom. No positive state was found to be stable in the gap (though the crossing (+1/0) lies only 0.24 eV inside the valence band).", "Counting from the valence-band top, the study from r²SCAN+rVV10's energies, in HSE06's gap of 0.9 eV, has (0/−1) shallow, about 0.023 eV from the valence-band top by a hydrogen-like model.", "At a charge of −1, it has 1 Al at 1.83 Å, 1 Cu at 1.94 Å and 2 Hg at 2.23 Å, where Se had 1 Cu at 2.39 Å, 1 Al at 2.40 Å and 2 Hg at 2.67 Å. At a charge of 0, with one unpaired electron, it has 1 Al at 1.83 Å, 1 Cu at 1.94 Å and 2 Hg at 2.23 Å, where Se had 1 Cu at 2.39 Å, 1 Al at 2.40 Å and 2 Hg at 2.67 Å.", "At a charge of +1, DD-RSH-CAM leaves a force of 0.9 eV/Å, net of any in the perfect cell, on an atom of a localised state that misses being stable by 0.24 eV, so that state might gain up to some tenths of an eV by relaxing. At a charge of 0 a carrier has a wide orbital, which in so small a cell gains up to 0.16 eV too much by exchange with itself, so it may be bound that much less."]}, "run_times": {"this_property": ["Our DFT code, r²SCAN DFPT permittivity and Born charges with their ground state (8 atoms, 200 k-points, 12×12×12 k-mesh for the density and further k-points of its own for the field's response): 91 s on 16 vCPUs (AMD EPYC).", "Our DFT code, RPA@r²SCAN dielectric matrix at one q-point with its ground state (8 atoms, 4 k-points, 829 empty bands, 150 eV screening cutoff): 20 s on 16 vCPUs (AMD EPYC).", "Our DFT code, DD-RSH-CAM single point (8 atoms, 75 k-points): 75 s on 16 vCPUs (AMD EPYC).", "Our DFT code, DD-RSH-CAM's screened stand-in single point with band energies (8 atoms, 75 k-points, bands at 1 k-point): 85 s on 16 vCPUs (AMD EPYC).", "Our DFT code, r²SCAN single point, 2 runs (8 atoms): 8 s (4×4×4 k-mesh) and 17 s (200 k-points) on 4 vCPUs (AMD EPYC).", "Our DFT code, r²SCAN single point with band energies, 4 runs (8 atoms): from 13 s (128 k-points, bands at 3 k-points) to 29 s (128 k-points, bands at 97 k-points) on 4 vCPUs (AMD EPYC), summing to 69 s.", "Our DFT code, HSE06 single point with band energies, 2 runs (8 atoms, 75 k-points): 59 s (bands at 1 k-point) and 81 s (bands at 3 k-points) on 16 vCPUs (AMD EPYC).", "Our DFT code, HSE06 single point (8 atoms, 75 k-points): 58 s on 16 vCPUs (AMD EPYC).", "Our DFT code, r²SCAN DFPT permittivity and Born charges with their ground state (8 atoms, 4×4×4 k-mesh): 3.1 min on 16 vCPUs (AMD EPYC).", "Our DFT code, r²SCAN DFPT Γ-point phonons with their ground state (8 atoms, 4×4×4 k-mesh): 12 min on 16 vCPUs (AMD EPYC).", "pydefect, finite-size charge corrections, 11 runs: 2 s each on 4 vCPUs, summing to 22 s.", "Our DFT code, DD-RSH-CAM single point of the perfect supercell for the step to the valence-band top (48 atoms, 1 k-point): 46 s on 16 vCPUs (Intel Xeon).", "Our DFT code, DD-RSH-CAM single point with band edges for the step to the valence-band top (8 atoms, 125 k-points): 47 s on 16 vCPUs (Intel Xeon).", "Its runs, timed or not, include those on the perfect crystal, and the semilocal search for the defect's structures."]}}